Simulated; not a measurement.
{"formula": "Sc12Ni5Bi", "space_group": "Immm", "property": "Bader charges", "method": {"name": "r²SCAN, with Bader's analysis of the density", "program": "our DFT code", "known_error": "In our tests on over 100 crystals, our DFT code's and VASP's mean charges of an element differed by 0.01 e in the median, and by about 0.3 e at most, in perchlorates, where our DFT code's match a calculation with all the electrons."}, "notes": ["Sites are numbered by element in the order of the structure's list, and are given only where an element's atoms differ by 0.05 e or more.", "A Bader charge is not an oxidation state: in a salt it's usually smaller, and in an alloy it also counts how the atoms share the space.", "Our own script averages the atoms' charges, and gives any maximum of the density on a bond between two like atoms of a non-metal or metalloid to those atoms.", "Electrons between the atoms, as in an electride, count as an atom's unless the density has a maximum there.", "The values leave out spin–orbit coupling.", "The remaining notes are on the crystal's structure and ground state.", "r²SCAN can give a metal moments that are too large, or that the real one lacks, and can choose the wrong order."], "caution": "The crystal's structure or ground state is in some doubt; see the notes after the results.", "structure": {"cell": {"a": 8.753, "b": 8.858, "c": 9.264}, "sites": [["Sc", "8l", 0, 0.199, 0.2125], ["Sc", "8m", 0.3031, 0, 0.3197], ["Sc", "8n", 0.2876, 0.1792, 0], ["Ni", "2a", 0, 0, 0], ["Ni", "4g", 0, 0.3603, 0], ["Ni", "4j", 0.5, 0, 0.129], ["Bi", "2c", 0.5, 0.5, 0]], "relaxed_in": "r²SCAN", "starting_structure": "a calculated one from the Alexandria database"}, "values": {"mean_charges_e": {"Sc": 1.13, "Ni": -2.28, "Bi": -2.11}, "charges_of_unlike_sites_e": {"Sc1": 0.86, "Sc2": 1.22, "Sc3": 1.3, "Ni1": -2.57, "Ni2": -2.16, "Ni3": -2.26}, "mean_basin_volumes_Å3": {"Sc": 15.3, "Ni": 26.8, "Bi": 42.0}}, "ground_state": {"method": "r²SCAN", "program": "our DFT code", "energy_above_hull_meV_per_atom": 0, "magnetic_order": "ferromagnetic", "kind_of_order_is_decided_in_this_method": false}, "notes_on_the_results": {"notes": ["The remaining notes are on the crystal's structure and ground state.", "The magnetic order is undecided, since the lowest states are too close to rank with confidence."]}, "run_times": {"this_property": ["Our DFT code, r²SCAN single point with Bader charges (18 atoms, 256 k-points, spin-polarised): 2.1 min on 16 vCPUs (Intel Xeon)."]}}